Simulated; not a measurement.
{"formula": "Ba2GeP2", "space_group": "P2_1/c", "property": "point defect", "of": {"defect": "P vacancy", "site": ["P", "4e", 0.2369, 0.5988, 0.6582]}, "method": {"name": "r²SCAN+rVV10 supercell at one k-point, searched from several starting structures in PBEsol, corrected for its size, and set against HSE06's band edges", "program": "VASP 6.6.1, with our DFT code for the band edges and the permittivity, and pydefect 0.10.1 for the correction", "known_error": "Seven anion vacancies' levels were 0.6 eV from measured ones on average; formation energies were 0.5 eV off for Schottky and Frenkel pairs, nearly all in halides, and a like calculation of neutral oxygen vacancies was 0.8 eV off."}, "notes": ["Charges from +3 to −3 were calculated, in a supercell of 60 atoms whose images lie 9.5 Å apart. There, at one mean-value k-point, away from Γ, VASP relaxed 13 defect structures with PBEsol, and then, with r²SCAN+rVV10, the best at each charge that the defect held. A relaxation stops, often at its first step in the second functional, once it is predicted to gain under 4 meV more in the first or 8 meV in the second, and that gain is counted. One that runs out of steps may have up to 50 meV left. The size correction (after Kumagai and Oba) uses a static permittivity of 14.8 to 19.2 by axis. Of two sites it is on the one that is lowest at a charge of +3, by 0.06 eV in PBEsol. Its other charges were started only there, and on another site its levels may differ."], "caution": "Some of these results are doubtful; see the notes after them.", "structure": {"cell": {"a": 8.561, "b": 9.536, "c": 7.493, "beta": 105.97}, "sites": [["Ba", "4e", 0.0077, 0.1427, 0.2611], ["Ba", "4e", 0.4805, 0.6628, 0.0993], ["Ge", "4e", 0.357, 0.0296, 0.9737], ["P", "4e", 0.2369, 0.5988, 0.6582], ["P", "4e", 0.2446, 0.096, 0.6726]], "relaxed_in": "r²SCAN+rVV10", "starting_structure": "a calculated one from the Materials Project"}, "values": {"host_band_gap_eV": 0.94, "stable_charges": [1, 0], "further_charges_may_be_stable": true, "transition_levels": [{"charges": "+1/0", "above_valence_band_eV": null, "below_conduction_band_eV": null}], "formation_energy_with_fermi_level_at_valence_band_top_eV": {"+1": 0.12, "0": null}, "formation_energy_with_fermi_level_in_mid_gap_eV": 0.59, "growth_for_these_energies": {"favours_the_defect": "most", "chemical_potentials_from_elements_at_0_K_eV": {"P": -1.12}, "in_equilibrium_with": ["solid BaGe₂ from the Materials Project", "solid Ba₅P₄ from the Materials Project"]}, "opposite_growth": {"chemical_potentials_from_elements_at_0_K_eV": {"P": -0.41}, "in_equilibrium_with": ["solid BaP₂ from the Materials Project", "solid BaGe₂P₂ from the Materials Project"], "adds_to_formation_energy_eV": 0.71}}, "ground_state": {"method": "r²SCAN+rVV10", "program": "our DFT code", "energy_above_hull_meV_per_atom": 0, "magnetic_order": "none"}, "notes_on_the_results": {"notes": ["Aligned by the mean electrostatic potential, HSE06's valence-band top lies 0.19 eV below r²SCAN+rVV10's, and its conduction-band bottom 0.10 eV above r²SCAN+rVV10's, whose gap is 0.65 eV with the supercell's settings. Unless it is said below, a deep level stays put while those edges move, so its depth changes by that edge's shift.", "The level (+1/0) isn't settled: at a charge of 0, the search for a trapped electron found only one that is spread over many atoms, whose depth this method can't give. It isn't known whether the defect can turn negative.", "At a charge of +1, its nearest Ge (at first 2.29 Å away) moves about 0.2 Å inwards.", "These further numbers aren't settled. A state at a charge of 0 isn't counted, since a carrier might trap itself more deeply. If it is counted, then by r²SCAN+rVV10's own states, at +1, 0, −1, −2 and −3, (+1/0) lies 0.01 eV inside the conduction band. A carrier in a wide orbital is counted from its band edge there, and moves with it from r²SCAN to HSE06. The energy of so spread an electron depends on the cell. At its one k-point, the perfect crystal's lowest empty level lies 0.26 eV above the conduction-band bottom.", "A separate search, for the crystal's doping limits, found this defect lower, with a formation energy at the valence-band top of 1.44 eV at a charge of −1, though perhaps on another site. So a stable charge or a level may be missing or wrong here.", "These numbers aren't settled, and are only for information. With the Fermi level at the valence-band top, the formation energy came out at 1.03 eV or less at a charge of 0. A bound isn't a run's energy, but that of the next charge with a weakly bound carrier added.", "With the Fermi level at the valence-band top, the formation energy is 2.10 eV at a charge of −1, 3.23 eV at −2 and 4.41 eV at −3. By these runs those charges are never stable, and in a larger cell the defect may not keep them.", "The remaining notes are on the crystal's structure and ground state.", "At its size, the gap in r²SCAN+rVV10 is typically 20 to 40% too narrow, by our tests, and can be under half the real one."]}, "run_times": {"this_property": ["Our DFT code, r²SCAN single point (20 atoms, 20 k-points): 18 s on 4 vCPUs (AMD EPYC).", "Our DFT code, r²SCAN single point (20 atoms, 72 k-points): 11 s on 16 vCPUs (AMD EPYC).", "Our DFT code, r²SCAN single point with band energies, 5 runs (20 atoms): from 12 s (36 k-points, bands at 4 k-points) to 28 s (40 k-points, bands at 103 k-points) on 16 vCPUs, summing to 95 s.", "Our DFT code, HSE06 single point with band energies (20 atoms, 36 k-points, bands at 2 k-points): 4.2 min on 32 vCPUs (Intel Xeon).", "Our DFT code, r²SCAN DFPT Γ-point phonons, permittivity and Born charges with their ground state (20 atoms, 40 k-points, further k-points of its own for the field's response): 3.3 min on 16 vCPUs (Intel Xeon).", "pydefect, finite-size charge corrections, 16 runs: 1 to 3 s each on 4 vCPUs, summing to 34 s.", "Its runs, timed or not, include those on the perfect crystal, and any on an element, but not those behind its hull of competing phases."]}}